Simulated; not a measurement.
{"formula": "Tl2Hg3Br8", "space_group": "C2/m", "property": "electric field gradients and quadrupole couplings", "method": {"name": "r²SCAN+rVV10", "program": "dft", "known_error": "These runs use's own PAW data, which differ from the ground state's."}, "notes": ["The gradients are for atoms at rest. Vzz is the tensor's principal value of largest size. A coupling is the size of eQVzz/h, for the isotope's tabulated quadrupole moment Q (Stone, IAEA, INDC(NDS)-0833, 2021). A site's number counts its element's sites in the structure's order.", "Spin–orbit coupling is left out, which can move the gradients at and beside Tl and Hg. In our tests it moved some heavy elements' by next to nothing, and Bi's in Bi₂Se₃ by over half.", "The remaining notes are on the crystal's structure and ground state.", "Without spin–orbit coupling, the gap in r²SCAN+rVV10 of a halide of Tl or Pb is typically about 10% too narrow."], "caution": "Some of these results are doubtful; see the notes after them.", "values": {"sites": {"Tl": {"Vzz_1e21_V_per_m2": -2.08, "asymmetry": 0.91}, "Hg1": {"Vzz_1e21_V_per_m2": -49.8, "asymmetry": 0.23, "Vzz_axis": "towards a neighbouring Br", "isotope": "201Hg", "quadrupole_coupling_size_MHz": 466, "highest_NQR_line_MHz": 235}, "Hg2": {"Vzz_1e21_V_per_m2": -30.8, "asymmetry": 0.48, "Vzz_axis": "at 17° to its shortest bond (to Br)", "isotope": "201Hg", "quadrupole_coupling_size_MHz": 288, "highest_NQR_line_MHz": 149}, "Br1": {"Vzz_1e21_V_per_m2": 48.7, "asymmetry": 0.1, "isotope": "79Br", "quadrupole_coupling_size_MHz": 363, "highest_NQR_line_MHz": 182}, "Br2": {"Vzz_1e21_V_per_m2": -14.9, "asymmetry": 0.25, "isotope": "79Br", "quadrupole_coupling_size_MHz": 111, "highest_NQR_line_MHz": 56.2}, "Br3": {"Vzz_1e21_V_per_m2": 37.3, "asymmetry": 0.37, "isotope": "79Br", "quadrupole_coupling_size_MHz": 279, "highest_NQR_line_MHz": 142}}}, "structure": {"cell": {"a": 15.034, "b": 10.808, "c": 5.724, "beta": 106.36}, "sites": [["Tl", "4i", 0.2707, 0, 1.0302], ["Hg", "2a", 0, 0, 0], ["Hg", "4h", 0, 0.3084, 0.5], ["Br", "4i", 0.12, 0, 0.3951], ["Br", "4i", 0.3913, 0, 0.618], ["Br", "8j", 0.1129, 0.2384, 0.8956]], "relaxed_in": "r²SCAN+rVV10", "starting_structure": "a calculated one from the Alexandria database"}, "ground_state": {"method": "r²SCAN+rVV10", "program": "dft", "energy_above_hull_meV_per_atom": 46, "magnetic_order": "none"}, "notes_on_the_results": {"notes": ["We haven't compared a gradient at Tl, Hg1 and Hg2 with measurement, so the known error doesn't cover it.", "Where the asymmetry is near 1, Vzz's sign and axis say little.", "The remaining notes are on the crystal's structure and ground state.", "The crystal's relaxation moved far from the starting structure."]}, "run_times": {"this_property": ["r²SCAN+rVV10 single point with electric field gradients (13 atoms, 105 k-points): 17 s on 4 vCPUs (Intel Xeon)."]}}